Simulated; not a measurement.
{"material": "amorphous B₀.₉P₀.₁O₁.₆ on Ge₇Sn", "family": "amorphous insulators on silicon, germanium and other cubic channels", "design": {"channel": "Ge7Sn", "host": "B", "guest": "P", "share": 0.1, "nitrogen": 0}, "what": "one cell of amorphous B₀.₉P₀.₁O₁.₆", "formula": "B45O80P5", "method": "Quenched from the melt with the learned potential PET-MAD, which also gave the vibrations, and relaxed with its cell in r²SCAN (our DFT code). The gap with vibrations is from one snapshot, so its difference from the gap at rest is noisy. A gap is at Γ. It passes over one filled level for every 20 anions, and up to as many empty ones that are spread over fewer than ten atoms. The optical permittivity is from r²SCAN in VASP.", "check_against_measurements": {"summary": "This method failed its check, against internal photoemission from one group on 12 channels and photoemission from seven groups on silicon. Between channels, a change in the insulator's conduction edge over the channel's valence edge was 0.68 eV off (root mean square), where 0.5 was allowed and predicting no change gives 0.70. A change of insulator was 0.69 eV off for electrons, against 0.64, and 0.87 for holes, against 0.92. Without silica, both were about twice as far off as predicting no change. Against internal photoemission, the conduction edges of insulators other than silica lay 0.5 eV too low on silicon, on average, and 0.5 eV too high on germanium. Barriers for holes were 0.7 eV too high on average, and Al₂O₃'s and HfO₂'s on silicon 0.9 to 2.3 eV too high. Nine of the alloy channels weren't compared, SiGe among them. The channel's gap, which the barrier for electrons subtracts, is unchecked, as are the density, the permittivity and the bonds.", "properties": {}}, "caveats": ["By our own rule, a cell is partly crystallised if its cations' strongest Bragg peak is over half a perfect crystal's. Glassy ones have 0.15 to 0.4 of it, and some lie between.", "The hybrid's gaps of these glasses can miss those of real films by about 2 eV either way. Silica's is 9.9 eV against a measured 8.9 (Afanas'ev and Stesmans, 2000)."], "quench_ps": 13.8, "partly_crystallised": false, "density_g_cm3": 1.582, "optical_permittivity_zz": 1.867, "gap_ev": {"r2scan": 6.167, "hse06": 7.171, "dielectric_dependent_pbe0": 10.745, "dielectric_dependent_pbe0_with_vibrations": 10.764}, "cations": {"B": {"anions_around": 3.067, "median_bond_angstrom": 1.367}, "P": {"anions_around": 4.0, "median_bond_angstrom": 1.56}}, "largest_force_left_ev_angstrom": 0.939, "structure_from_learned_potential": {"lattice_angstrom": [[12.768, 0.0, 0.0], [0.0, 12.768, 0.0], [0.0, 0.0, 12.768]], "sites_fractional": [["B", 0.6409, 0.9787, 0.7619], ["P", 0.4912, 0.6217, 0.0693], ["B", 0.8965, 0.4543, 0.8826], ["O", 0.9874, 0.6585, 0.3218], ["O", 0.2761, 0.266, 0.8712], ["B", 0.8779, 0.5715, 0.7994], ["B", 0.3166, 0.5326, 0.1513], ["O", 0.6572, 0.4768, 0.2215], ["B", 0.9162, 0.6083, 0.2604], ["O", 0.7872, 0.8035, 0.9106], ["O", 0.0967, 0.2639, 0.4481], ["B", 0.3695, 0.8452, 0.3182], ["O", 0.1087, 0.9587, 0.8917], ["O", 0.251, 0.581, 0.0846], ["B", 0.5761, 0.4516, 0.9744], ["O", 0.8173, 0.1773, 0.0915], ["B", 0.8735, 0.8203, 0.9719], ["O", 0.9439, 0.4818, 0.784], ["O", 0.8323, 0.7995, 0.4456], ["O", 0.7839, 0.3128, 0.7739], ["O", 0.0891, 0.2972, 0.2663], ["O", 0.0813, 0.0472, 0.4269], ["P", 0.819, 0.106, 0.9864], ["B", 0.7679, 0.8512, 0.8172], ["B", 0.7785, 0.3486, 0.671], ["O", 0.9186, 0.9545, 0.3637], ["O", 0.8105, 0.8386, 0.2495], ["B", 0.2989, 0.3708, 0.8612], ["O", 0.5434, 0.3883, 0.7183], ["P", 0.049, 0.9389, 0.4064], ["O", 0.1925, 0.4038, 0.3743], ["O", 0.9057, 0.3184, 0.2446], ["B", 0.3111, 0.0079, 0.7252], ["O", 0.1451, 0.5674, 0.2953], ["O", 0.8493, 0.5501, 0.903], ["O", 0.6172, 0.8494, 0.4987], ["B", 0.4776, 0.0402, 0.4988], ["O", 0.0513, 0.8508, 0.48], ["O", 0.9629, 0.8552, 0.9268], ["O", 0.1824, 0.7744, 0.1888], ["O", 0.7032, 0.0687, 0.7438], ["O", 0.9352, 0.0713, 0.0244], ["B", 0.5982, 0.6501, 0.4046], ["B", 0.4133, 0.8919, 0.6141], ["O", 0.1544, 0.1334, 0.9243], ["O", 0.1069, 0.8603, 0.0472], ["B", 0.6005, 0.5654, 0.2329], ["B", 0.1517, 0.2055, 0.5182], ["B", 0.0121, 0.5621, 0.5486], ["O", 0.8521, 0.6632, 0.1949], ["B", 0.1477, 0.5809, 0.0571], ["B", 0.1274, 0.3206, 0.3637], ["B", 0.1523, 0.4128, 0.9687], ["O", 0.5298, 0.5501, 0.9756], ["O", 0.4182, 0.9582, 0.5295], ["O", 0.5737, 0.0275, 0.4516], ["O", 0.423, 0.5412, 0.1364], ["O", 0.8867, 0.3581, 0.9221], ["O", 0.4692, 0.8008, 0.6077], ["O", 0.1262, 0.3087, 0.9751], ["B", 0.7613, 0.7225, 0.4744], ["O", 0.2644, 0.0222, 0.8191], ["O", 0.0898, 0.8988, 0.2915], ["B", 0.9952, 0.2615, 0.2334], ["B", 0.0697, 0.6014, 0.3643], ["O", 0.4641, 0.8303, 0.3213], ["O", 0.5477, 0.3814, 0.9009], ["O", 0.5426, 0.0203, 0.7344], ["B", 0.5391, 0.7792, 0.5303], ["B", 0.8448, 0.7677, 0.1726], ["O", 0.5578, 0.5907, 0.3271], ["B", 0.9106, 0.0768, 0.6375], ["B", 0.1276, 0.7691, 0.0966], ["O", 0.3643, 0.2822, 0.6273], ["O", 0.4424, 0.7187, 0.0371], ["O", 0.0948, 0.6736, 0.0567], ["O", 0.8434, 0.8654, 0.7421], ["O", 0.7229, 0.9495, 0.3809], ["B", 0.2078, 0.4803, 0.3017], ["O", 0.288, 0.4701, 0.2324], ["B", 0.1864, 0.2344, 0.9221], ["O", 0.8416, 0.6404, 0.732], ["B", 0.1785, 0.8473, 0.2658], ["B", 0.6333, 0.9402, 0.4452], ["O", 0.6671, 0.8837, 0.7955], ["P", 0.8232, 0.8847, 0.3604], ["P", 0.3453, 0.1806, 0.5796], ["O", 0.8555, 0.4063, 0.6269], ["O", 0.0995, 0.4893, 0.024], ["B", 0.9601, 0.4122, 0.6646], ["O", 0.538, 0.6819, 0.4869], ["O", 0.2697, 0.8659, 0.3235], ["B", 0.6, 0.3079, 0.6796], ["B", 0.0589, 0.8924, 0.9566], ["O", 0.687, 0.3301, 0.6202], ["B", 0.9209, 0.1416, 0.108], ["O", 0.7607, 0.6896, 0.5762], ["B", 0.0151, 0.23, 0.6419], ["O", 0.992, 0.1683, 0.1788], ["O", 0.8504, 0.9951, 0.5951], ["O", 0.9264, 0.1762, 0.6087], ["O", 0.9447, 0.0291, 0.7309], ["B", 0.8773, 0.9518, 0.6933], ["O", 0.3854, 0.4065, 0.813], ["O", 0.654, 0.4235, 0.0404], ["B", 0.8359, 0.2846, 0.8609], ["O", 0.8325, 0.1822, 0.8921], ["O", 0.1115, 0.1905, 0.6162], ["O", 0.9337, 0.6336, 0.5655], ["O", 0.0787, 0.5772, 0.4663], ["O", 0.0063, 0.3185, 0.6998], ["B", 0.7061, 0.4447, 0.1303], ["O", 0.5698, 0.2073, 0.703], ["O", 0.7409, 0.0251, 0.9692], ["O", 0.35, 0.9116, 0.6977], ["B", 0.4891, 0.3907, 0.8099], ["O", 0.0272, 0.4766, 0.6078], ["O", 0.8097, 0.4257, 0.1329], ["B", 0.8756, 0.4167, 0.2166], ["O", 0.318, 0.0914, 0.6583], ["O", 0.7026, 0.6777, 0.398], ["O", 0.5877, 0.6314, 0.1464], ["O", 0.914, 0.5011, 0.2695], ["B", 0.6046, 0.1116, 0.7225], ["O", 0.2326, 0.4439, 0.9046], ["O", 0.2543, 0.1773, 0.4964], ["B", 0.1773, 0.0388, 0.8777], ["B", 0.8483, 0.6523, 0.6241], ["O", 0.4431, 0.1408, 0.5124], ["O", 0.8658, 0.8062, 0.0781]]}, "structure_after_r2scan": {"lattice_angstrom": [[13.541, -0.335, 0.569], [-0.335, 13.366, 0.363], [0.569, 0.363, 11.182]], "sites_fractional": [["B", 0.7629, 0.9675, 0.6749], ["P", 0.5252, 0.6439, 0.9957], ["B", 0.9033, 0.4086, 0.9151], ["O", 0.9942, 0.6205, 0.2597], ["O", 0.2861, 0.2839, 0.8857], ["B", 0.8885, 0.5245, 0.8197], ["B", 0.3356, 0.5656, 0.0783], ["O", 0.6305, 0.532, 0.2431], ["B", 0.8952, 0.5977, 0.2799], ["O", 0.8216, 0.7792, 0.8973], ["O", 0.1168, 0.2659, 0.4445], ["B", 0.2881, 0.8466, 0.3525], ["O", 0.0619, 0.0305, 0.9064], ["O", 0.2787, 0.6333, 0.0269], ["B", 0.6098, 0.4711, 0.9508], ["O", 0.8192, 0.1548, 0.1754], ["B", 0.8831, 0.8168, 0.9739], ["O", 0.9413, 0.4366, 0.7932], ["O", 0.7685, 0.8079, 0.4697], ["O", 0.7948, 0.2597, 0.8191], ["O", 0.0298, 0.3639, 0.3164], ["O", 0.0386, 0.0214, 0.3917], ["P", 0.846, 0.0777, 0.0725], ["B", 0.8257, 0.823, 0.7813], ["B", 0.7825, 0.2979, 0.705], ["O", 0.8785, 0.9365, 0.3451], ["O", 0.762, 0.827, 0.2445], ["B", 0.3391, 0.3745, 0.8784], ["O", 0.531, 0.2693, 0.7677], ["P", 0.9888, 0.9234, 0.3877], ["O", 0.2033, 0.3933, 0.3103], ["O", 0.8568, 0.3268, 0.3093], ["B", 0.3013, 0.0556, 0.7543], ["O", 0.1485, 0.5505, 0.2281], ["O", 0.8677, 0.5012, 0.9433], ["O", 0.5663, 0.8754, 0.4824], ["B", 0.4772, 0.0806, 0.494], ["O", 0.9712, 0.8519, 0.5018], ["O", 0.9525, 0.8911, 0.9335], ["O", 0.1623, 0.7849, 0.169], ["O", 0.7398, 0.0573, 0.7364], ["O", 0.9548, 0.0783, 0.1229], ["B", 0.5576, 0.6845, 0.4241], ["B", 0.3898, 0.9387, 0.6286], ["O", 0.1279, 0.193, 0.9052], ["O", 0.1109, 0.8851, 0.011], ["B", 0.5845, 0.618, 0.2199], ["B", 0.1715, 0.2162, 0.5224], ["B", 0.0019, 0.5292, 0.5198], ["O", 0.8293, 0.6712, 0.2667], ["B", 0.1848, 0.627, 0.9918], ["B", 0.119, 0.3412, 0.358], ["B", 0.1887, 0.4567, 0.9209], ["O", 0.582, 0.5656, 0.9175], ["O", 0.4064, 0.0079, 0.5332], ["O", 0.57, 0.0602, 0.4509], ["O", 0.4372, 0.5737, 0.0629], ["O", 0.8925, 0.317, 0.9692], ["O", 0.418, 0.8435, 0.6194], ["O", 0.1349, 0.3668, 0.9231], ["B", 0.7294, 0.7094, 0.505], ["O", 0.2328, 0.0579, 0.8498], ["O", 0.032, 0.8551, 0.2868], ["B", 0.9516, 0.2993, 0.3025], ["B", 0.0704, 0.5716, 0.3067], ["O", 0.3766, 0.8481, 0.3544], ["O", 0.6103, 0.398, 0.8696], ["O", 0.6728, 0.9845, 0.5932], ["B", 0.4874, 0.8151, 0.5326], ["B", 0.8269, 0.7562, 0.195], ["O", 0.5373, 0.6651, 0.3105], ["B", 0.9469, 0.0339, 0.6423], ["B", 0.1332, 0.793, 0.0535], ["O", 0.3724, 0.3218, 0.6085], ["O", 0.5024, 0.7331, 0.927], ["O", 0.1314, 0.7113, 0.9875], ["O", 0.9089, 0.8111, 0.7044], ["O", 0.7022, 0.9648, 0.3734], ["B", 0.2154, 0.4771, 0.2337], ["O", 0.2994, 0.4868, 0.1566], ["B", 0.1843, 0.2799, 0.9027], ["O", 0.8568, 0.5933, 0.7467], ["B", 0.1292, 0.8297, 0.2673], ["B", 0.6157, 0.969, 0.4671], ["O", 0.7504, 0.8777, 0.7486], ["P", 0.7734, 0.8823, 0.3589], ["P", 0.3583, 0.2184, 0.5766], ["O", 0.855, 0.3545, 0.6373], ["O", 0.1422, 0.541, 0.952], ["B", 0.9538, 0.3738, 0.6651], ["O", 0.4861, 0.7172, 0.5033], ["O", 0.1908, 0.8478, 0.3562], ["B", 0.6074, 0.2284, 0.704], ["B", 0.0432, 0.9334, 0.9492], ["O", 0.6932, 0.2822, 0.6624], ["B", 0.9188, 0.1495, 0.2006], ["O", 0.7749, 0.6603, 0.591], ["B", 0.0265, 0.202, 0.6623], ["O", 0.9723, 0.2045, 0.2689], ["O", 0.8628, 0.9782, 0.6082], ["O", 0.9491, 0.1326, 0.6584], ["O", 0.015, 0.9643, 0.6535], ["B", 0.9481, 0.8854, 0.6206], ["O", 0.4385, 0.387, 0.8744], ["O", 0.6417, 0.4469, 0.0587], ["B", 0.8488, 0.2398, 0.9103], ["O", 0.8558, 0.1418, 0.9508], ["O", 0.1231, 0.1775, 0.6282], ["O", 0.9306, 0.5978, 0.5404], ["O", 0.0741, 0.5515, 0.4257], ["O", 0.0088, 0.2929, 0.702], ["B", 0.6745, 0.4682, 0.1655], ["O", 0.5913, 0.1313, 0.6743], ["O", 0.7901, 0.9828, 0.0709], ["O", 0.3384, 0.9648, 0.7319], ["B", 0.5266, 0.3509, 0.8341], ["O", 0.0099, 0.443, 0.5833], ["O", 0.7517, 0.4157, 0.1992], ["B", 0.8216, 0.4176, 0.2778], ["O", 0.3329, 0.143, 0.6882], ["O", 0.6512, 0.6697, 0.4579], ["O", 0.5895, 0.6617, 0.104], ["O", 0.8619, 0.5029, 0.3186], ["B", 0.6635, 0.0647, 0.6677], ["O", 0.2889, 0.4615, 0.8904], ["O", 0.2705, 0.202, 0.4943], ["B", 0.1443, 0.0944, 0.8865], ["B", 0.8566, 0.6168, 0.6241], ["O", 0.451, 0.18, 0.4989], ["O", 0.8796, 0.7737, 0.0896]]}, "run_times": ["r²SCAN and HSE06 on the channel's crystal in our DFT code (8 atoms): 55 s on 16 vCPUs (Intel Xeon).", "melt, quench and vibrations of the glass with PET-MAD, 6 runs (130 atoms): 2,866 to 3,003 s each on 4 vCPUs (AMD EPYC).", "r²SCAN relaxation of the glass in our DFT code, with no result: 2,467 s on 16 vCPUs (Intel Xeon).", "r²SCAN relaxation of the glass in our DFT code, 5 runs (130 atoms): 525 to 730 s each on 16 vCPUs (AMD EPYC, Intel Xeon).", "levels of the glass in our DFT code, once with HSE06 and twice with dielectric-dependent PBE0, 5 runs (130 atoms): 299 to 601 s each on 16 vCPUs (AMD EPYC, Intel Xeon).", "melt and quench of the insulator on the channel with PET-MAD, 10 runs (265 atoms): 788 to 1,623 s each on 16 vCPUs (AMD EPYC, Intel Xeon).", "r²SCAN relaxation of the stack in our DFT code, 10 runs (265 atoms): 367 to 984 s each on 16 vCPUs (AMD EPYC, Intel Xeon)."]}